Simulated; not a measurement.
{"formula": "Pt2GeO6", "space_group": "C2/m", "property": "band gap", "method": {"name": "HSE06, without phonons or spin–orbit coupling, but for the values that name the coupling", "program": "dft", "known_error": "We have no test on such crystals, and in our tests on nine compounds of Pd, Pt or Ir without moments, none an oxide, fluoride or chloride, HSE06 missed the measured gap by 0.3 eV on average, either way."}, "notes": ["If this gap lies between the filled and the empty d levels of Pt, excitations within that shell can absorb light far below it.", "HSE06's band edges were sought on its k-mesh, at points where the ground state's bands lie at or near their edges, and where its own levels pointed to a narrower gap. So a place that symmetry doesn't fix is usually taken from those bands, and is only rough.", "The change that spin–orbit coupling makes to the gap is from HSE06 made self-consistent with it.", "Coordinates of k are in the reciprocal axes of the conventional cell."], "values": {"band_gap_eV": 3.24, "gap_type": "indirect", "valence_top_at": "zone-boundary point k = (1, 0, 0)", "conduction_bottom_at": "Γ", "least_direct_gap_eV": 3.62, "least_direct_gap_at": "near k = (0.25, 0, 0.03)", "band_gap_with_spin_orbit_eV": 3.29, "least_direct_gap_with_spin_orbit_eV": 3.65}, "structure": {"cell": {"a": 12.246, "b": 3.026, "c": 5.577, "beta": 95.34}, "sites": [["Pt", "4i", 0.3368, 0, 0.6712], ["Ge", "2a", 0, 0, 0], ["O", "4i", 0.1535, 0, 0.089], ["O", "4i", 0.1731, 0, 0.568], ["O", "4i", 0.4984, 0, 0.7755]], "relaxed_in": "r²SCAN+rVV10", "starting_structure": "a calculated one from the Alexandria database"}, "ground_state": {"method": "r²SCAN+rVV10", "program": "dft", "energy_above_hull_meV_per_atom": 107, "band_gap_eV": 1.88, "band_gap_with_spin_orbit_eV": 1.91, "magnetic_order": "none"}, "run_times": {"this_property": ["HSE06 single point with band energies, 2 runs (9 atoms): 13 s (36 k-points, bands at 1 k-point) and 18 s (96 k-points, bands at 5 k-points) on 16 vCPUs (AMD EPYC).", "HSE06+SOC single point with band energies (9 atoms, 36 k-points, bands at 1 k-point): 38 s on 16 vCPUs (AMD EPYC).", "Together these used 18 vCPU-minutes."]}}